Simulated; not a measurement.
{"formula": "FeSc2NpO8", "space_group": "Cmmm", "property": "altermagnetism and spin splitting", "method": {"name": "r²SCAN+U (U = 2.5 eV on Fe and 1 eV on Np)", "program": "dft", "known_error": "Its classing of a given order agreed with a second analysis for all 137 antiferromagnets in our tests, so it is as sure as the calculated order and structure."}, "notes": ["The values leave out spin–orbit coupling.", "The remaining notes are on the crystal's structure and ground state.", "In our tests on oxides, the gap in r²SCAN with a U missed measured ones by 0.5 eV on average, and was about as often too wide as too narrow.", "With spin–orbit coupling a gap in r²SCAN+U is usually too narrow, so it needn't be nearer the real one than the gap without.", "r²SCAN+U can choose the wrong magnetic order, or give one to a crystal that really has none."], "structure": {"cell": {"a": 6.608, "b": 6.871, "c": 6.443}, "sites": [["Fe", "2a", 0, 0, 0], ["Sc", "4l", 0, 0.5, 0.2316], ["Np", "2d", 0, 0, 0.5], ["O", "4g", 0.2947, 0, 0], ["O", "4h", 0.2997, 0, 0.5], ["O", "8n", 0, 0.1889, 0.2581]], "relaxed_in": "r²SCAN+U (U = 2.5 eV on Fe and 1 eV on Np)", "starting_structure": "a calculated one from the Alexandria database"}, "values": {"is_altermagnet": false, "largest_spin_moment_within_a_sphere_μB": 3.95}, "ground_state": {"method": "r²SCAN+U", "program": "dft", "energy_above_hull_meV_per_atom": 110, "magnetic_order": "antiferromagnetic"}, "notes_on_the_results": {"notes": ["In the calculated order, spins are opposed in half of the Fe–Fe pairs at 4.77 Å and in none at 6.44 Å. The real crystal's pattern can be another.", "It isn't an altermagnet, since a translation takes one spin's atoms to the other's, which makes the two spins' bands the same at every k-point. None of the orders that were searched is one."]}}